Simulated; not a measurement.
{"material": "amorphous P₀.₉Mg₀.₁O₂.₃₅ on GaN", "family": "amorphous insulators on GaN and silicon carbide", "design": {"channel": "GaN", "host": "P", "guest": "Mg", "share": 0.1, "nitrogen": 0}, "what": "one cell of amorphous P₀.₉Mg₀.₁O₂.₃₅", "formula": "Mg3O78P30", "method": "Quenched from the melt with the learned potential PET-MAD, which also gave the vibrations, and relaxed with its cell in r²SCAN (our DFT code). The gap with vibrations is from one snapshot, so its difference from the gap at rest is noisy. A gap is at Γ. It passes over one filled level for every 20 anions, and up to as many empty ones that are spread over fewer than ten atoms. The optical permittivity is from r²SCAN in VASP.", "check_against_measurements": {"summary": "Barriers for holes were compared with 18 photoemission values from three groups, mostly of simple oxides on GaN. A change of insulator within one group's values was 0.63 eV off, against 1.03 eV for predicting no change, but among the metal oxides alone it was hardly better than predicting no change. Barriers for electrons failed the same check (1.6 eV off, no better than no change), and oxynitrides, the interface's own dipole and the other properties are unchecked.", "properties": {"barrier for holes": {"bar": "missed, with an error in a change of 0.63 eV, where 0.5 was allowed and predicting no change gives 1.03", "least_change_taken_as_resolved": "0.65 eV"}}, "failed": {"barrier for electrons": "an error in a change of 1.63 eV, against a bar of 0.50 and 1.60 for predicting no change"}}, "known_limit": "Against 12 measured cases on GaN and SiC, ten of this method's conduction edges were within about 0.8 eV, as often high as low. MgO's was about 3 eV too low, and that of an oxide of Al and Ti 1.5 eV too high. So a change in the barrier for electrons between insulators was no better than predicting none.", "caveats": ["By our own rule, a cell is partly crystallised if its cations' strongest Bragg peak is over half a perfect crystal's. Glassy ones have 0.15 to 0.4 of it, and some lie between.", "The hybrid's gaps of these glasses can miss those of real films by about 2 eV either way. Silica's is 9.9 eV against a measured 8.9 (Afanas'ev and Stesmans, 2000), and MgO's barriers on GaN are 2.3 eV for holes and 0.1 for electrons, against a measured 1.2 and 2.8 (Supardan and colleagues, 2019)."], "quench_ps": 13.8, "partly_crystallised": false, "density_g_cm3": 2.001, "optical_permittivity_zz": 1.998, "gap_ev": {"r2scan": 5.12, "hse06": 6.269, "dielectric_dependent_pbe0": 9.744, "dielectric_dependent_pbe0_with_vibrations": 8.941}, "cations": {"Mg": {"anions_around": 4.667, "median_bond_angstrom": 2.001}, "P": {"anions_around": 4.033, "median_bond_angstrom": 1.567}}, "largest_force_left_ev_angstrom": 0.112, "structure_from_learned_potential": {"lattice_angstrom": [[13.05, 0.0, 0.0], [0.0, 13.05, 0.0], [0.0, 0.0, 13.05]], "sites_fractional": [["O", 0.1042, 0.4735, 0.7556], ["O", 0.1528, 0.3781, 0.1692], ["O", 0.5247, 0.2553, 0.5696], ["P", 0.4466, 0.8919, 0.2447], ["O", 0.9421, 0.1562, 0.8376], ["O", 0.868, 0.2533, 0.3563], ["P", 0.7005, 0.0282, 0.3295], ["O", 0.932, 0.1447, 0.0252], ["O", 0.6972, 0.7777, 0.6423], ["O", 0.4368, 0.006, 0.2834], ["O", 0.12, 0.4516, 0.9524], ["O", 0.1793, 0.3546, 0.5986], ["O", 0.0378, 0.3387, 0.3168], ["O", 0.9328, 0.0268, 0.6852], ["O", 0.278, 0.5014, 0.2521], ["P", 0.9653, 0.2708, 0.4061], ["P", 0.4711, 0.7282, 0.3989], ["O", 0.3257, 0.9075, 0.7125], ["O", 0.8313, 0.8323, 0.9618], ["P", 0.4693, 0.3146, 0.2124], ["O", 0.0235, 0.809, 0.9136], ["P", 0.184, 0.7239, 0.2962], ["P", 0.4885, 0.3567, 0.5938], ["P", 0.9208, 0.8572, 0.902], ["O", 0.424, 0.8295, 0.3471], ["O", 0.7916, 0.2748, 0.855], ["O", 0.3704, 0.3685, 0.6196], ["O", 0.2681, 0.4914, 0.8695], ["P", 0.9563, 0.6245, 0.5504], ["O", 0.9668, 0.5198, 0.2763], ["O", 0.7807, 0.0859, 0.9199], ["O", 0.2566, 0.7083, 0.1927], ["Mg", 0.1593, 0.7617, 0.9365], ["O", 0.229, 0.1728, 0.3654], ["O", 0.2422, 0.6983, 0.3883], ["O", 0.589, 0.1004, 0.3605], ["O", 0.7182, 0.1352, 0.7381], ["O", 0.4679, 0.1817, 0.222], ["P", 0.8951, 0.0857, 0.9243], ["O", 0.2005, 0.6279, 0.9976], ["O", 0.7656, 0.7922, 0.4568], ["Mg", 0.281, 0.5373, 0.4044], ["O", 0.1218, 0.5301, 0.4052], ["O", 0.5157, 0.451, 0.5149], ["O", 0.1139, 0.1941, 0.2227], ["P", 0.2418, 0.8256, 0.1615], ["P", 0.2777, 0.8076, 0.7147], ["P", 0.2701, 0.4195, 0.1755], ["Mg", 0.0369, 0.3947, 0.633], ["O", 0.2065, 0.788, 0.6127], ["O", 0.044, 0.6913, 0.6011], ["O", 0.1221, 0.0184, 0.3019], ["P", 0.9063, 0.2739, 0.8319], ["O", 0.9862, 0.2991, 0.1279], ["P", 0.2174, 0.5183, 0.9752], ["P", 0.3977, 0.6588, 0.5921], ["O", 0.6438, 0.917, 0.3705], ["O", 0.1162, 0.2145, 0.0092], ["O", 0.9619, 0.5199, 0.5894], ["O", 0.3621, 0.7163, 0.688], ["O", 0.2817, 0.4634, 0.0627], ["O", 0.9872, 0.3206, 0.5048], ["O", 0.6185, 0.1997, 0.9064], ["O", 0.1912, 0.3091, 0.8274], ["P", 0.1226, 0.1254, 0.3277], ["P", 0.9331, 0.9165, 0.6816], ["O", 0.9509, 0.9843, 0.9191], ["O", 0.5324, 0.8587, 0.1839], ["O", 0.9571, 0.3143, 0.9388], ["O", 0.679, 0.5453, 0.5911], ["O", 0.0794, 0.8329, 0.4702], ["O", 0.3402, 0.889, 0.1826], ["O", 0.0789, 0.6738, 0.2814], ["P", 0.0717, 0.3044, 0.2124], ["P", 0.5736, 0.5146, 0.6033], ["O", 0.7033, 0.0292, 0.2179], ["O", 0.7308, 0.7661, 0.2701], ["O", 0.7762, 0.0526, 0.4073], ["O", 0.9637, 0.6378, 0.4318], ["O", 0.4817, 0.3516, 0.317], ["O", 0.5162, 0.3403, 0.1152], ["O", 0.2025, 0.8452, 0.0584], ["P", 0.6873, 0.8065, 0.3631], ["O", 0.1688, 0.8406, 0.2591], ["O", 0.8529, 0.6771, 0.5807], ["P", 0.3034, 0.1308, 0.4542], ["O", 0.5887, 0.7427, 0.4068], ["P", 0.1661, 0.4173, 0.8327], ["O", 0.2965, 0.2165, 0.5364], ["O", 0.3259, 0.5854, 0.5459], ["O", 0.413, 0.151, 0.4033], ["O", 0.5427, 0.425, 0.6836], ["O", 0.2843, 0.0268, 0.4864], ["P", 0.484, 0.1131, 0.3154], ["P", 0.0943, 0.8014, 0.5756], ["P", 0.0324, 0.573, 0.3485], ["P", 0.7043, 0.1742, 0.8414], ["O", 0.0457, 0.8706, 0.6629], ["P", 0.7845, 0.779, 0.5746], ["O", 0.5005, 0.609, 0.6308], ["O", 0.0404, 0.168, 0.4017], ["O", 0.895, 0.8578, 0.7799], ["O", 0.4337, 0.7458, 0.5137], ["O", 0.4367, 0.6309, 0.3558], ["O", 0.3347, 0.3235, 0.1862], ["P", 0.2764, 0.3391, 0.5441], ["O", 0.8685, 0.866, 0.5922], ["O", 0.9464, 0.3266, 0.7424], ["P", 0.0093, 0.2408, 0.0203], ["O", 0.2221, 0.7657, 0.8055], ["O", 0.294, 0.3891, 0.4434]]}, "structure_after_r2scan": {"lattice_angstrom": [[11.508, 0.438, 0.856], [0.438, 13.204, 0.424], [0.856, 0.424, 12.376]], "sites_fractional": [["O", 0.0291, 0.4565, 0.8018], ["O", 0.1551, 0.3851, 0.1596], ["O", 0.569, 0.2234, 0.5368], ["P", 0.4876, 0.8924, 0.2181], ["O", 0.8614, 0.1344, 0.9002], ["O", 0.8254, 0.2753, 0.4425], ["P", 0.7452, 0.0371, 0.272], ["O", 0.8593, 0.1552, 0.0906], ["O", 0.6376, 0.761, 0.6249], ["O", 0.4674, 0.0017, 0.2663], ["O", 0.0759, 0.5101, 0.9875], ["O", 0.1847, 0.3427, 0.6657], ["O", 0.01, 0.339, 0.3233], ["O", 0.9285, 0.0184, 0.5937], ["O", 0.2876, 0.4995, 0.2377], ["P", 0.9508, 0.273, 0.4421], ["P", 0.5327, 0.7195, 0.3629], ["O", 0.4007, 0.8748, 0.6283], ["O", 0.7821, 0.8218, 0.9125], ["P", 0.4912, 0.3138, 0.2005], ["O", 0.9989, 0.8475, 0.9297], ["P", 0.2006, 0.7173, 0.2809], ["P", 0.5344, 0.3242, 0.571], ["P", 0.8788, 0.8864, 0.91], ["O", 0.4602, 0.8228, 0.3265], ["O", 0.7184, 0.2842, 0.8946], ["O", 0.4025, 0.3435, 0.6256], ["O", 0.2291, 0.5109, 0.8489], ["P", 0.9542, 0.6235, 0.5647], ["O", 0.9444, 0.5365, 0.2741], ["O", 0.666, 0.1195, 0.0035], ["O", 0.2913, 0.7181, 0.1645], ["Mg", 0.159, 0.809, 0.9228], ["O", 0.2307, 0.179, 0.3923], ["O", 0.2615, 0.6771, 0.3716], ["O", 0.6261, 0.1078, 0.3159], ["O", 0.6502, 0.14, 0.7977], ["O", 0.4564, 0.1853, 0.2206], ["P", 0.7909, 0.0827, 0.0238], ["O", 0.2019, 0.6676, 0.9711], ["O", 0.795, 0.8294, 0.4746], ["Mg", 0.2821, 0.5103, 0.3997], ["O", 0.1093, 0.5175, 0.4005], ["O", 0.56, 0.4223, 0.484], ["O", 0.1397, 0.2044, 0.2274], ["P", 0.2653, 0.8379, 0.1435], ["P", 0.3093, 0.8075, 0.6696], ["P", 0.2813, 0.4335, 0.1492], ["Mg", 0.0121, 0.3796, 0.6672], ["O", 0.2204, 0.7989, 0.5787], ["O", 0.0675, 0.6754, 0.5884], ["O", 0.1588, 0.0254, 0.3091], ["P", 0.8491, 0.2498, 0.8653], ["O", 0.9772, 0.2954, 0.1361], ["P", 0.1973, 0.558, 0.9626], ["P", 0.422, 0.6256, 0.5718], ["O", 0.6974, 0.933, 0.3337], ["O", 0.0764, 0.1523, 0.0156], ["O", 0.9552, 0.5194, 0.6108], ["O", 0.3622, 0.686, 0.6683], ["O", 0.2839, 0.4975, 0.0382], ["O", 0.0133, 0.3096, 0.5263], ["O", 0.5029, 0.2403, 0.9417], ["O", 0.1551, 0.3337, 0.922], ["P", 0.1324, 0.129, 0.3376], ["P", 0.9104, 0.9337, 0.6722], ["O", 0.8481, 0.9765, 0.995], ["O", 0.5946, 0.866, 0.1485], ["O", 0.9167, 0.2953, 0.9568], ["O", 0.7356, 0.5201, 0.5352], ["O", 0.0609, 0.8296, 0.4555], ["O", 0.3726, 0.897, 0.1605], ["O", 0.0867, 0.6704, 0.2672], ["P", 0.0682, 0.3072, 0.2135], ["P", 0.6228, 0.4787, 0.5679], ["O", 0.7328, 0.0283, 0.1522], ["O", 0.8611, 0.7975, 0.2733], ["O", 0.8491, 0.0698, 0.3077], ["O", 0.9426, 0.6417, 0.4406], ["O", 0.4615, 0.3538, 0.3086], ["O", 0.5995, 0.3152, 0.1256], ["O", 0.2237, 0.8721, 0.0408], ["P", 0.7643, 0.8253, 0.3547], ["O", 0.1776, 0.8384, 0.2551], ["O", 0.8507, 0.6958, 0.6175], ["P", 0.298, 0.1208, 0.4844], ["O", 0.6577, 0.7534, 0.3727], ["P", 0.1138, 0.4332, 0.8794], ["O", 0.3031, 0.2006, 0.5686], ["O", 0.348, 0.5591, 0.5258], ["O", 0.4311, 0.1154, 0.4197], ["O", 0.6051, 0.3811, 0.6527], ["O", 0.2553, 0.024, 0.5254], ["P", 0.4962, 0.1063, 0.3031], ["P", 0.0911, 0.7946, 0.5619], ["P", 0.0184, 0.576, 0.3438], ["P", 0.6166, 0.1952, 0.8966], ["O", 0.0148, 0.8441, 0.6639], ["P", 0.7573, 0.788, 0.5976], ["O", 0.5269, 0.5635, 0.6185], ["O", 0.0153, 0.1622, 0.4065], ["O", 0.898, 0.956, 0.794], ["O", 0.4772, 0.7094, 0.4864], ["O", 0.5265, 0.633, 0.2995], ["O", 0.3737, 0.3451, 0.1324], ["P", 0.2834, 0.3228, 0.5789], ["O", 0.797, 0.8721, 0.6644], ["O", 0.9072, 0.2821, 0.7568], ["P", 0.9711, 0.2168, 0.0404], ["O", 0.2348, 0.812, 0.7772], ["O", 0.2827, 0.3722, 0.4688]]}, "run_times": ["r²SCAN and HSE06 on the channel's crystal in our DFT code (4 atoms): 11 s on 16 vCPUs (Intel Xeon).", "melt, quench and vibrations of the glass with PET-MAD, 6 runs (111 atoms): 1,354 to 2,381 s each on 4 vCPUs (AMD EPYC, Intel Xeon).", "r²SCAN relaxation of the glass in our DFT code, 6 runs (111 atoms): 363 to 863 s each on 16 vCPUs (AMD EPYC, Intel Xeon).", "levels of the glass in our DFT code, once with HSE06 and twice with dielectric-dependent PBE0, 6 runs (111 atoms): 276 to 502 s each on 16 vCPUs (AMD EPYC, Intel Xeon).", "melt and quench of the insulator on the channel with PET-MAD, 10 runs (288 atoms): 919 to 1,738 s each on 16 vCPUs (AMD EPYC, Intel Xeon).", "r²SCAN relaxation of the stack in our DFT code, 10 runs (378 atoms): 528 to 1,301 s each on 16 vCPUs (AMD EPYC, Intel Xeon)."]}